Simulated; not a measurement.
{"formula": "La2CrO6", "space_group": "C2/c", "property": "surface energy and band edges", "of": {"face": "(0 0 1)", "termination": "LaO, with O at 0.27 Å beneath it as cut"}, "method": {"name": "r²SCAN on a slab, with HSE06 for the band edges that are marked so", "program": "dft", "known_error": "In our tests on ten faces, ionisation energies were on average 0.4 eV off in HSE06 and 0.8 in r²SCAN, and up to 1.1 and 1.7 too low (MgO), and seven faces' affinities 0.3 and 0.4 eV off on average, and up to 0.9 and 1.2; the surface energy is untested."}, "notes": ["The band edges are the crystal's own, and leave out the face's states in the gap.", "The cut breaks 18.9 La–O (2.44 to 2.74 Å) bonds per nm², for the two new faces together.", "The slab is bare and stoichiometric. A learned potential (PET-OMat) chose its cut and starting positions, from which r²SCAN relaxed it, with its middle held. A reconstruction may have been missed.", "The remaining notes are on the crystal's structure and ground state.", "The gap in r²SCAN is typically 20 to 30% too narrow, by our tests."], "structure": {"cell": {"a": 14.443, "b": 4.403, "c": 8.447, "beta": 107.29}, "sites": [["La", "8f", 0.1697, 0.0077, 0.0847], ["Cr", "4e", 0, 0.4581, 0.25], ["O", "8f", 0.0013, 0.2368, 0.4074], ["O", "8f", 0.0978, 0.3329, 0.7976], ["O", "8f", 0.2437, 0.4791, 0.622]], "relaxed_in": "r²SCAN", "starting_structure": "a measured one from the Crystallography Open Database", "slab": {"atoms": 54, "thickness_A": 24.2, "surface_cell": {"a": 4.4, "b": 7.55, "gamma": 107.0}}}, "values": {"surface_energy_J_per_m2": 0.73, "ionisation_energy_eV": 5.43, "electron_affinity_eV": 3.17, "ionisation_energy_hse06_eV": 6.06, "electron_affinity_hse06_eV": 2.76, "gap_at_face_eV": 2.04, "filled_surface_states_above_valence_top_eV": 0.22, "tensile_surface_stress_averaged_over_directions_N_per_m": 0.5, "outer_atoms_move_out_from_slab_middle_A": {"O": 0.13, "La": -0.28}}, "ground_state": {"method": "r²SCAN", "program": "dft", "energy_above_hull_meV_per_atom": 0, "magnetic_order": "none"}, "run_times": {"this_property": ["The learned potential PET-OMat, first guess at the structure, which DFT may not use (18 atoms): 7 s on 4 vCPUs (Intel Xeon).", "The learned potential PET-OMat, screening and relaxations of candidate slabs, 3 runs (at most 128 atoms): from 84 s (1 face) to 14 min (13 faces) on 16 vCPUs (AMD EPYC), summing to 17 min.", "r²SCAN relaxation in a fixed cell, 6 runs (cell with vacuum): from 25 s (54 atoms, 8 k-points, 5 steps) to 71 s (108 atoms, 4 k-points, 6 steps) on 16 vCPUs, summing to 4.1 min.", "r²SCAN single point, 7 runs (cell with vacuum): from 13 s (36 atoms, 15 k-points) to 63 s (108 atoms, 9 k-points) on 16 vCPUs (AMD EPYC), summing to 3.7 min.", "r²SCAN single point, 5 runs: from 15 s (18 atoms, 45 k-points) to 29 s (36 atoms, 6 k-points, cell with vacuum) on 4 vCPUs (AMD EPYC), summing to 1.8 min.", "r²SCAN single point with band energies, 3 runs (cell with vacuum): from 41 s (54 atoms, 15 k-points, bands at 26 k-points) to 1.8 min (108 atoms, 9 k-points, bands at 17 k-points) on 16 vCPUs (AMD EPYC), summing to 3.2 min.", "r²SCAN single point with band energies (18 atoms, 36 k-points, bands at 1 k-point): 12 s on 4 vCPUs (AMD EPYC).", "HSE06 single point with band energies (18 atoms, 36 k-points, bands at 4 k-points): 34 s on 16 vCPUs (AMD EPYC).", "HSE06 single point (72 atoms, 4 k-points, cell with vacuum): 59 min on 32 vCPUs (AMD EPYC).", "HSE06 single point, 2 runs (36 atoms, 6 k-points, cell with vacuum): 5.9 to 9.3 min each on 16 vCPUs (AMD EPYC).", "Together these used 43 vCPU-hours.", "These runs were for 3 cuts of its faces together."]}}